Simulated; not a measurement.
{"formula": "Rb2CuRhCl6", "space_group": "Fm-3m", "property": "phonon spectrum", "method": {"name": "harmonic phonons by finite displacements in r²SCAN", "program": "The DFT code for the forces and phonopy 4.13 for the interpolation, with our own scripts for the force constants and sums", "known_error": "In our tests of r²SCAN on insulators without moments, the highest optical frequency at Γ, without any longitudinal shift, was typically 1.3% from the measured one (91 crystals) and the entropy at 298 K 1.2% (62), with nine in ten within about 6 and 4%, but one soft polar mode was 30% too low."}, "notes": ["The force constants are from frozen waves at 3 distinct wavevectors, on a superlattice that is at least 13 Å across.", "The LO–TO splitting is from Born charges and ε∞ found by perturbation theory with r²SCAN.", "The sums over the modes are given whether or not the crystal survives to each temperature, and leave out anharmonicity and thermal expansion.", "An instability between the calculated wavevectors could be missed, as could a weak one to a uniform strain.", "The Debye temperature is that of a Debye spectrum with the same mean frequency, and can lie far from the usual one, which rests on the sound waves.", "The dispersion's lines are in the reciprocal axes of the conventional cell, and run from Γ up to the wave that doubles the primitive cell. A point with * is interpolated, which is least sure for the lowest branches, and can make a real mode imaginary. At ζ = 0 the longitudinal modes have their shift for that direction.", "The remaining notes are on the crystal's structure and ground state.", "r²SCAN binds monovalent Cu in halides too weakly against divalent Cu and the metal, by 0.3 to 0.5 eV for each Cu atom in our tests against measurement. So it makes the real CuCl, CuBr and CuI unstable, and halides with less Cu too stable.", "r²SCAN puts Cu's and Ag's filled d levels too high, so such a compound's gap is typically 1 to 2 eV too narrow, and can close."], "values": {"has_imaginary_modes": false, "highest_frequency_cm-1": 311, "optical_frequencies_at_gamma_cm-1": [46, 46, 46, 68, 68, 68, 73, 73, 73, 101, 101, 101, 123, 123, 123, 158, 158, 158, 167, 167, 167, 225, 225, 278, 278, 278, 301], "frequencies_at_zone_boundary_cm-1": {"L": [40, 40, 57, 57, 71, 76, 77, 77, 77, 87, 87, 89, 89, 97, 108, 112, 129, 129, 144, 144, 149, 150, 150, 176, 230, 230, 249, 249, 269, 311], "X": [49, 60, 60, 68, 69, 69, 69, 69, 85, 87, 103, 103, 107, 107, 112, 125, 129, 129, 130, 130, 160, 161, 161, 162, 224, 245, 259, 268, 268, 286]}, "dispersion_cm-1": {"(ζ, 0, 0)": {"ζ = 0": [0, 0, 0, 46, 46, 46, 68, 68, 68, 73, 73, 74, 101, 101, 113, 123, 123, 123, 158, 158, 158, 167, 167, 167, 225, 225, 278, 278, 294, 301], "ζ = 1/2*": [37, 37, 48, 63, 67, 67, 68, 69, 69, 79, 79, 88, 102, 102, 104, 124, 124, 124, 149, 149, 158, 159, 164, 164, 222, 231, 269, 272, 272, 301], "ζ = 1": [49, 60, 60, 68, 69, 69, 69, 69, 85, 87, 103, 103, 107, 107, 112, 125, 129, 129, 130, 130, 160, 161, 161, 162, 224, 245, 259, 268, 268, 286]}, "(ζ, ζ, 0)": {"ζ = 0": [0, 0, 0, 46, 46, 46, 68, 68, 68, 73, 73, 74, 101, 101, 113, 123, 123, 123, 158, 158, 158, 167, 167, 167, 225, 225, 278, 278, 294, 301], "ζ = 1/2*": [40, 51, 62, 62, 70, 72, 73, 75, 76, 85, 87, 89, 91, 103, 105, 117, 123, 135, 146, 146, 149, 150, 163, 167, 225, 231, 252, 266, 268, 304], "ζ = 1": [49, 60, 60, 68, 69, 69, 69, 69, 85, 87, 103, 103, 107, 107, 112, 125, 129, 129, 130, 130, 160, 161, 161, 162, 224, 245, 259, 268, 268, 286]}, "(ζ, ζ, ζ)": {"ζ = 0": [0, 0, 0, 46, 46, 46, 68, 68, 68, 73, 73, 74, 101, 101, 113, 123, 123, 123, 158, 158, 158, 167, 167, 167, 225, 225, 278, 278, 294, 301], "ζ = 1/4*": [25, 25, 59, 59, 59, 61, 69, 69, 70, 78, 78, 79, 96, 96, 113, 117, 127, 127, 153, 153, 154, 158, 158, 171, 224, 224, 266, 266, 279, 308], "ζ = 1/2": [40, 40, 57, 57, 71, 76, 77, 77, 77, 87, 87, 89, 89, 97, 108, 112, 129, 129, 144, 144, 149, 150, 150, 176, 230, 230, 249, 249, 269, 311]}}, "density_of_states": {"bin_width_cm-1": 20, "percent_of_modes": [0, 2, 8, 19, 14, 9, 9, 13, 5, 0, 0, 6, 4, 6, 1, 2]}, "mean_frequency_cm-1": 133, "mean_frequency_by_element_cm-1": {"Rb": 72, "Cu": 88, "Rh": 176, "Cl": 154}, "debye_temperature_of_the_mean_frequency_K": 255, "widest_gap_cm-1": 46, "branch_groups": [{"branches": 24, "range_cm-1": [0, 176], "kinetic_energy_percent": {"Cl": 56, "Rb": 25, "Cu": 12}}, {"branches": 6, "range_cm-1": [222, 311], "kinetic_energy_percent": {"Cl": 77, "Rh": 23}}], "zero_point_energy_meV_per_atom": 24.7, "vibrational_free_energy_meV_per_atom": {"50 K": 24, "100 K": 18, "200 K": -7, "298 K": -44, "600 K": -199, "1000 K": -464}, "vibrational_entropy_J_per_K_mol_atoms": {"50 K": 6.2, "100 K": 16.3, "200 K": 30.8, "298 K": 40.1, "600 K": 57.2, "1000 K": 69.8}, "isochoric_heat_capacity_J_per_K_mol_atoms": {"50 K": 10.8, "100 K": 18.3, "200 K": 22.8, "298 K": 23.9, "600 K": 24.7, "1000 K": 24.8}, "isochoric_specific_heat_at_298_K_J_per_g_K": 0.434, "mean_on_site_force_constant_N_per_m": {"Rb": 28, "Cu": 30, "Rh": 228, "Cl": 60}, "rms_displacement_along_one_axis_at_298_K_Å": {"Rb": 0.146, "Cu": 0.137, "Rh": 0.094, "Cl": 0.144}, "rms_displacement_along_one_axis_at_0_K_Å": {"Rb": 0.054, "Cu": 0.057, "Rh": 0.037, "Cl": 0.063}}, "structure": {"cell": {"a": 9.756}, "sites": [["Rb", "8c", 0.25, 0.25, 0.25], ["Cu", "4a", 0, 0, 0], ["Rh", "4b", 0.5, 0.5, 0.5], ["Cl", "24e", 0.2544, 0, 0]], "relaxed_in": "r²SCAN", "starting_structure": "a calculated one from the Alexandria database"}, "ground_state": {"method": "r²SCAN", "program": "dft", "energy_above_hull_meV_per_atom": 16, "magnetic_order": "none"}, "notes_on_the_results": {"notes": ["The optical frequencies at Γ are without the shift of the longitudinal modes, which takes none above the highest.", "The zone's boundary is listed only where a wave doubles the cell. The softest mode there has 51% of its kinetic energy on Cl, 30% on Rb and 19% on Rh, and moves the atoms mostly across the wavevector. Cl moves furthest."]}, "run_times": {"this_property": ["r²SCAN single point (10 atoms, 6×6×6 k-mesh): 8 s on 4 vCPUs (AMD EPYC).", "r²SCAN single point, 12 runs: from 9 s (10 atoms, 6×6×6 k-mesh) to 36 s (20 atoms, 108 k-points) on 16 vCPUs, summing to 3.6 min.", "r²SCAN DFPT permittivity and Born charges with their ground state (10 atoms, 6×6×6 k-mesh, further k-points of its own for the field's response): 11 s on 16 vCPUs (AMD EPYC).", "phonopy, phonon spectrum and thermal properties from given force constants (10 atoms): 2 s on 4 vCPUs (Intel Xeon).", "phonopy, phonon density of states from given force constants (10 atoms): 2 s on 4 vCPUs (Intel Xeon).", "phonopy, phonon dispersion from given force constants (10 atoms): 1 s on 4 vCPUs (Intel Xeon).", "Together these used 61 vCPU-minutes."]}}